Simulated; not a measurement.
{"formula": "BaHfGe2O7", "space_group": "C2", "property": "relaxed structure and formation energy", "method": {"name": "r²SCAN", "program": "dft", "known_error": "On oxides and halides in our tests, it missed measured formation enthalpies by 0.07 eV per atom and volumes by 1% on average. Its competing phases and elements may have used any of our builds. Put on one zero, their energies agreed within 0.13 meV per atom in nine of ten, but about one magnetic run in fifty ended in another state."}, "notes": ["A learned potential took the relaxation's first steps, and DFT finished it. No distortion of lower symmetry was looked for, except any that an order of spins or orbitals brings, so the crystal may be unstable against one.", "The values with spin–orbit coupling rest on a further run, with no atom moved. All the others leave it out.", "The hull is built from a list of measured and predicted phases of these elements, in the same method. Most of those were relaxed by a learned potential and then loosely by DFT, which in a few left the potential's cell as it was.", "In our tests the cohesive energies of 22 transition metals missed by 0.4 eV per atom on average, and a compound carries its elements' errors in proportion.", "A label such as O1 counts that element's sites, in the structure's order.", "The formation energy is relative to bcc Ba, hcp Hf, diamond Ge and O₂ molecules.", "Our list of phases has no other structure of this formula, so none was compared.", "The gap in r²SCAN is typically 20 to 30% too narrow, by our tests."], "structure": {"cell": {"a": 7.376, "b": 8.92, "c": 4.867, "beta": 99.07}, "sites": [["Ba", "2a", 0, 0, 0], ["Hf", "2a", 0, 0.5867, 0], ["Ge", "4c", 0.2142, 0.2646, 0.4328], ["O", "2b", 0, 0.1857, 0.5], ["O", "4c", 0.1346, 0.7647, 0.2578], ["O", "4c", 0.1658, 0.4292, 0.2378], ["O", "4c", 0.2045, 0.6263, 0.7727]], "relaxed_in": "r²SCAN", "before_relaxation": {"source": "a calculated one from the Alexandria database", "space_group": "C2", "cell": {"a": 7.441, "b": 9.04, "c": 4.909, "beta": 99.33}, "sites": [["Ba", "2a", 0, 0, 0], ["Hf", "2a", 0, 0.5896, 0], ["Ge", "4c", 0.2136, 0.2671, 0.4299], ["O", "2b", 0, 0.1863, 0.5], ["O", "4c", 0.1329, 0.7655, 0.2611], ["O", "4c", 0.1636, 0.4322, 0.237], ["O", "4c", 0.2054, 0.6302, 0.779]]}}, "values": {"formation_energy_eV_per_atom": -2.635, "energy_above_hull_meV_per_atom": 49, "cohesive_energy_eV_per_atom": 5.91, "band_gap_eV": 4.36, "gap_is_direct": false, "least_direct_gap_eV": 4.41, "density_g_per_cm3": 6.02, "volume_Å3_per_atom": 14.37, "magnetic_order": "none", "formation_energy_with_spin_orbit_eV_per_atom": -2.634, "band_gap_with_spin_orbit_eV": 4.35, "least_direct_gap_with_spin_orbit_eV": 4.41, "dimensions_of_bonding": 3, "is_polar": true, "nearest_neighbours_Å": {"Ge–O": 1.73, "Hf–O": 2.04, "Ba–O": 2.55}, "neighbours": {"Ba": "8 O (4 at 2.55 to 2.56 and 4 at 2.94 to 2.95 Å)", "Hf": "6 O (2 at 2.04, 2 at 2.09 and 2 at 2.17 Å) [HfO₆ octahedron, angles 82 to 104°]", "Ge": "4 O (1 at 1.73, 2 at 1.75 and 1 at 1.81 Å) [GeO₄ tetrahedron, angles 103 to 121°]", "O1": "2 Ge at 1.81 Å (134° apart) and 2 Ba at 2.94 Å", "O2 and O4": "1 Ge at 1.73 to 1.75 Å, 1 Hf at 2.04 to 2.17 Å (Ge–O–Hf 133 to 141°) and 1 Ba at 2.55 to 2.56 Å", "O3": "1 Ge at 1.75 Å, 1 Hf at 2.09 Å (Ge–O–Hf 156°) and 1 Ba at 2.95 Å"}, "shortest_distances_of_other_pairs_Å": {"Ge–Ge": 3.33, "Ba–Ge": 3.38, "Hf–Ge": 3.57, "Ba–Hf": 3.69}, "lowest_mixture_of_other_formulas": [{"formula": "BaGe4O9", "space_group": "P321", "share_of_atoms": 0.424, "formation_energy_eV_per_atom": -2.097, "structure_is_from": "the Materials Project"}, {"formula": "BaGeO3", "space_group": "C2/c", "share_of_atoms": 0.303, "formation_energy_eV_per_atom": -2.502, "structure_is_from": "OQMD"}, {"formula": "HfO2", "space_group": "P2_1/c", "share_of_atoms": 0.273, "formation_energy_eV_per_atom": -3.802, "structure_is_from": "the Materials Project"}], "energy_above_that_mixture_meV_per_atom": 49}, "notes_on_the_results": {"notes": ["Through its 8 O, Ba shares edges with 3 Hf and 2 Ge, and corners with 2 Ba and 6 Ge. Through its 6 O, Hf shares edges with 3 Ba, and corners with 6 Ge. Through its 4 O, Ge shares an edge with 1 Ba, and corners with 3 Ba, 3 Hf and 1 Ge (Ge–O–Ge 134°).", "No moments survive from a start with parallel spins.", "The band gap is indirect, from the zone-boundary point k = (0, 1, 0.5) to Γ. The least direct gap lies at Γ. Here k is in the reciprocal axes of the conventional cell."]}, "run_times": {"relaxation_and_ground_state": ["The learned potential PET-MAD, first guess at the structure, which DFT may not use (11 atoms): 12 s on 4 vCPUs (AMD EPYC).", "r²SCAN single point, 3 runs (11 atoms): from 11 s (36 k-points) to 40 s (288 k-points) on 4 vCPUs (AMD EPYC), summing to 79 s.", "r²SCAN relaxation (11 atoms, 64 k-points, 6 steps): 28 s on 4 vCPUs (AMD EPYC).", "r²SCAN single point with band energies (11 atoms, 64 k-points, bands at 129 k-points): 17 s on 16 vCPUs (AMD EPYC).", "r²SCAN single point with band energies, 2 runs (11 atoms, 64 k-points): 16 s (bands at 19 k-points) and 17 s (bands at 15 k-points) on 4 vCPUs (AMD EPYC).", "r²SCAN+SOC single point with band energies (11 atoms, 36 k-points, bands at 11 k-points): 13 s on 16 vCPUs (AMD EPYC).", "Together these used 18 vCPU-minutes."]}}